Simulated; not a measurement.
{"material": "bilayer HfNBr (group 59)", "family": "bilayers of layered halides, oxides and other crystals", "design": {"layer": "HfNBr (group 59)"}, "joint": "bilayer HfNBr (group 59)", "method": "Two layers in vacuum, at 0 K, with their atoms and lattice relaxed in r²SCAN+rVV10 (PAW, 500 eV, and 700 eV for the lattice). They are also pressed up to 1.2 Å closer and relaxed again, and the lower minimum is kept. Stiffnesses are those between the layers' centres of mass, with each plane of atoms free to move as a whole, and that for shear is the mean of two directions. The parted layers keep the joint's lattice. Where a crystal has two unlike gaps that alternate, only one is calculated. Band gaps are found on a k-mesh, where any spin–orbit shift is r²SCAN's, and any shift to HSE06 is interpolated from a mesh that may be coarser. Energies and forces have no spin–orbit coupling or dipole correction. No other stacking, magnetic order or charge-density wave is sought.", "check_against_measurements": {"summary": "The gap was compared with those of 43 bulk crystals (Crystallography Open Database), 36 of them with halogens outermost. On the 40 that gave a value it was 0.02 Å too wide on average, and 0.11 Å off in a change between two of them, against 1.0 Å for predicting none. Only three had gaps under 2 Å, which came out about 0.16 Å too narrow, and without them the error is 0.09 Å against 0.46. All but one had at most 8 atoms in a layer's cell, as only half of the list does. The comparison leaves out hydroxides, which are unchecked, and five layers with pnictogens outermost that had been compared earlier, one of which was 1.1 Å wider than its bulk crystal. The stiffnesses were compared with 13 crystals' each, nearly all from a bulk crystal's elastic constants or vibrations, which needn't be a bilayer's. A change in the shear stiffness was off by a factor of 2.3, against 2.7 for predicting none, and one in the normal stiffness by a factor of 2.6, which is no better than predicting none. Without that same pnictogen the factors are 1.5 and 1.9. The work of separation is unchecked.", "properties": {"gap between the layers": {"bar": "met", "least_change_taken_as_resolved": "0.35 Å"}}, "failed": {"normal stiffness": "an error in a change of 0.96 in the logarithm, against a bar of 0.25 and 0.88 for predicting no change"}}, "start": "The layers began as they lie in a measured crystal, of space group 59 (the Crystallography Open Database's entry 1532008; Oró-Solé et al., Solid State Sciences 4, 475, 2002). Their gap began at 2.78 Å. Once relaxed, they were pressed 1.2 Å closer and relaxed again, which led to the same energy, within 0.002 J/m².", "spins": "The calculation has no spin polarisation, since parallel spins didn't lower the energy of one layer, as it began, by over 5 meV a cell.", "k_mesh": [15, 13], "values": {"normal_stiffness_GPa_per_nm": 37.3, "breathing_mode_per_cm": 18.4, "breathing_mode_share_of_rigid_motion": 1.0, "shear_stiffness_GPa_per_nm": 16.3, "shear_modes_per_cm": [11.7, 12.6], "gap_between_outermost_nuclei_angstrom": 2.786, "nearest_atoms": "Br–Br", "nearest_distance_angstrom": 3.89, "work_of_separation_J_per_m2": 0.228, "rigid_pull_angstrom_and_J_per_m2": [[-0.3615, 0.0359], [-0.1815, 0.0077], [-0.0015, 0.0], [0.1785, 0.0055], [0.3585, 0.0187], [0.5385, 0.0359], [0.7185, 0.0546], [0.8985, 0.0731], [1.0785, 0.0905]], "one_layer_as_it_lies_in_the_joint": {"method": "HSE06 plus r²SCAN's spin–orbit shift", "band_gap_eV": 3.27}, "bilayer": {"method": "HSE06 plus r²SCAN's spin–orbit shift", "band_gap_eV": 3.26}}, "structure_before_relaxing": {"lattice_angstrom": [[3.561, 0.0, 0.0], [0.0, 4.117, 0.0], [0.0, 0.0, 29.16]], "symbols": ["Hf", "N", "Br", "Hf", "N", "Br", "Hf", "N", "Br", "Hf", "N", "Br"], "positions_angstrom": [[0.0, 0.0, 11.122], [0.0, 2.058, 10.612], [1.78, 0.0, 13.191], [1.78, 2.058, 9.394], [1.78, 0.0, 9.904], [0.0, 2.058, 7.325], [0.0, 0.0, 19.766], [0.0, 2.058, 19.256], [1.78, 0.0, 21.835], [1.78, 2.058, 18.038], [1.78, 0.0, 18.548], [0.0, 2.058, 15.969]], "layer": [0, 0, 0, 0, 0, 0, 1, 1, 1, 1, 1, 1]}, "structure": {"lattice_angstrom": [[3.5569, 0.0, 0.0], [0.0, 4.0986, 0.0], [0.0, 0.0, 29.16]], "symbols": ["Hf", "N", "Br", "Hf", "N", "Br", "Hf", "N", "Br", "Hf", "N", "Br"], "positions_angstrom": [[0.0, 0.0, 11.117], [0.0, 2.049, 10.559], [1.778, 0.0, 13.188], [1.778, 2.049, 9.391], [1.778, 0.0, 9.949], [0.0, 2.049, 7.319], [0.0, 0.0, 19.771], [0.0, 2.049, 19.213], [1.778, 0.0, 21.843], [1.778, 2.049, 18.045], [1.778, 0.0, 18.602], [0.0, 2.049, 15.974]], "layer": [0, 0, 0, 0, 0, 0, 1, 1, 1, 1, 1, 1]}, "run_times": ["r²SCAN+rVV10 single points (6 atoms): 17 s on 4 vCPUs (AMD EPYC).", "r²SCAN+rVV10 single points (6 atoms): 11 s on 16 vCPUs (AMD EPYC).", "r²SCAN+rVV10 relaxation of the lattice in the DFT code, 2 runs (12 atoms): 90 to 164 s each on 16 vCPUs (AMD EPYC, Intel Xeon).", "r²SCAN+rVV10 relaxation (12 atoms): 17 s on 16 vCPUs (Intel Xeon).", "r²SCAN+rVV10 relaxation, 2 runs (6 atoms): 74 s each on 4 vCPUs (AMD EPYC).", "r²SCAN+rVV10 single points, 7 runs (12 atoms): 51 to 369 s each on 16 vCPUs (AMD EPYC, Intel Xeon).", "r²SCAN+rVV10 band edges, 4 runs (6 to 12 atoms): 5 to 24 s each on 16 vCPUs (AMD EPYC).", "r²SCAN spin–orbit band edges, 2 runs (6 to 12 atoms): 53 to 219 s each on 16 vCPUs (AMD EPYC).", "HSE06 band edges, 2 runs (6 to 12 atoms): 36 to 147 s each on 16 vCPUs (AMD EPYC)."]}